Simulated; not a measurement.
{"formula": "Th8Al4H11", "space_group": "P-42m", "property": "Bader charges", "method": {"name": "r²SCAN, with Bader's analysis of the density", "program": "our DFT code", "known_error": "In our tests on over 100 crystals, our DFT code's and VASP's mean charges of an element differed by 0.01 e in the median, and by about 0.3 e at most, in perchlorates, where our DFT code's match a calculation with all the electrons."}, "notes": ["Sites are numbered by element in the order of the structure's list, and are given only where an element's atoms differ by 0.05 e or more.", "A Bader charge is not an oxidation state: in a salt it's usually smaller, and in an alloy it also counts how the atoms share the space.", "Our own script averages the atoms' charges, and gives any maximum of the density on a bond between two like atoms of a non-metal or metalloid to those atoms.", "Electrons between the atoms, as in an electride, count as an atom's unless the density has a maximum there.", "The values leave out spin–orbit coupling."], "values": {"mean_charges_e": {"Th": 1.49, "Al": -1.09, "H": -0.69}, "charges_of_unlike_sites_e": {"Th1": 1.67, "Th2": 1.45, "Th3": 1.46, "Th4": 1.25, "Th5": 1.45, "Th6": 1.66, "Al1": -1.17, "Al2": -1.17, "Al3": -1.05, "Al4": -1.05, "H1": -0.72, "H2": -0.65, "H3": -0.71, "H4": -0.73, "H5": -0.64, "H6": -0.65, "H7": -0.71, "H8": -0.65, "H9": -0.74}, "mean_basin_volumes_Å3": {"Th": 24.6, "Al": 25.8, "H": 6.9}}, "structure": {"cell": {"a": 7.702, "c": 19.007}, "sites": [["Th", "4n", 0.1609, 0.1609, 0.416], ["Th", "4n", 0.1681, 0.1681, 0.0832], ["Th", "4n", 0.1634, 0.1634, 0.7513], ["Th", "4n", 0.3336, 0.3336, 0.5836], ["Th", "4n", 0.3369, 0.3369, 0.2526], ["Th", "4n", 0.3397, 0.3397, 0.9156], ["Al", "2e", 0.5, 0, 0], ["Al", "2f", 0.5, 0, 0.5], ["Al", "4m", 0, 0.5, 0.1681], ["Al", "4m", 0, 0.5, 0.3324], ["H", "1a", 0, 0, 0], ["H", "4n", 0.1293, 0.1293, 0.6339], ["H", "4n", 0.1284, 0.1284, 0.2909], ["H", "4n", 0.127, 0.127, 0.8783], ["H", "4n", 0.1289, 0.1289, 0.5337], ["H", "4n", 0.3715, 0.3715, 0.0337], ["H", "4n", 0.372, 0.372, 0.7907], ["H", "4n", 0.3683, 0.3683, 0.1349], ["H", "4n", 0.3717, 0.3717, 0.3792]], "relaxed_in": "r²SCAN", "starting_structure": "a measured one, of the deuterated compound, from the Crystallography Open Database"}, "ground_state": {"method": "r²SCAN", "program": "our DFT code", "energy_above_hull_meV_per_atom": 43, "magnetic_order": "none"}, "run_times": {"this_property": ["Our DFT code, r²SCAN single point with Bader charges (69 atoms, 100 k-points): 73 s on 16 vCPUs (AMD EPYC)."]}}